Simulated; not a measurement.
{"formula": "Sr4Mg3Pd2", "space_group": "C2/m", "property": "plasma frequency and Fermi velocity", "method": {"name": "r²SCAN", "program": "The DFT code and BoltzTraP2 26.3.1", "known_error": "In our tests on 28 metals, its plasma frequencies missed the measured ones by 13% in the median and were mostly too high, most of all in the magnets Fe and FeSn, at 1.7 and 2.6 times the measured."}, "notes": ["BoltzTraP2 interpolated the bands from 1504 irreducible k-points. The sums over the Fermi surface are at 300 K, without spin–orbit coupling. The plasma frequency is Drude's, unscreened. All electrons are taken to have one mean free path λ, which isn't calculated. Correlations that make electrons heavier are left out."], "structure": {"cell": {"a": 17.343, "b": 4.329, "c": 8.065, "beta": 110.45}, "sites": [["Sr", "4i", 0.2278, 0, 0.1826], ["Sr", "4i", 0.4214, 0, 0.6376], ["Mg", "2a", 0, 0, 0], ["Mg", "4i", 0.0936, 0, 0.7411], ["Pd", "4i", 0.4067, 0, 0.0503]], "relaxed_in": "r²SCAN", "starting_structure": "a calculated one from the Alexandria database"}, "values": {"plasma_frequency_eV": 3.15, "rms_fermi_velocity_1e5_m_per_s": 4.33, "resistivity_times_mean_free_path_1e-16_ohm_m2": 23.6, "lowest_plasma_frequency_eV": 2.92, "highest_plasma_frequency_eV": 3.26, "resistivity_times_mean_free_path_along_best_axis_1e-16_ohm_m2": 21.3, "resistivity_times_mean_free_path_along_worst_axis_1e-16_ohm_m2": 28.5}, "ground_state": {"method": "r²SCAN", "program": "dft", "energy_above_hull_meV_per_atom": 45, "magnetic_order": "none"}, "notes_on_the_results": {"notes": ["The plasma frequency is 3.26 eV at 23° from [10−1], 3.24 along b and 2.92 at 19° from [101], with a root mean square of 3.15. On their own k-mesh, these sums have 0.64 states per eV and atom at the Fermi level.", "The resistivity times λ is 21.3 × 10⁻¹⁶ Ω m² at 18° from [10−1], 22.1 along b and 28.5 at 24° from [101], with a harmonic mean of 23.6."]}, "run_times": {"this_property": ["r²SCAN single point with band energies, 7 runs (9 atoms, 160 k-points): from 10 s (bands at 86 k-points) to 35 s (bands at 1,504 k-points) on 16 vCPUs (AMD EPYC), summing to 2.1 min.", "BoltzTraP2, band interpolation and Boltzmann transport, 4 runs (9 atoms, 5 bands): from 3 s (86 irreducible k-points) to 8 s (1,504 irreducible k-points) on 4 vCPUs (AMD EPYC), summing to 18 s.", "Together these used 35 vCPU-minutes."]}}